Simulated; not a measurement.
{"formula": "Al", "space_group": "Fm-3m", "property": "thermal expansion", "method": {"name": "the quasi-harmonic approximation to first order (Grüneisen's relation), by finite displacements in r²SCAN", "program": "The DFT code for the forces and stresses, with our own scripts for the phonons and their sums", "known_error": "In our test of r²SCAN on 24 metals, mostly elements, the mean coefficient near 300 K was typically 10% from the measured one, and nine in ten were within 27%."}, "notes": ["The phonons are frozen waves at 6 special wavevectors, in supercells of up to 6 atoms, with the crystal pulled and pushed by up to 0.8%.", "The modes and the stiffness are kept as at 0 K, so above 300 K a real crystal's coefficient usually rises further than these do.", "The full quasi-harmonic approximation, which lets the crystal soften as it swells, is no surer than the first order. Here it takes each frequency as a straight line in the strain, which raised its value by 1 to 8% in our test on seven cubic crystals.", "In our test, a finer set of wavevectors typically moved the Grüneisen parameter of a group of modes by under 0.1, but by up to 0.4, and its mean frequency by up to 6%.", "Left out are defects, melting and other changes of phase, and any anharmonicity beyond the modes' shift with strain.", "In our test the first-order coefficient in plain r²SCAN was 14 to 32% too low for Li, Na, K, Mg and Al.", "The electrons are smeared by 0.25 eV, which weakens any anomaly that comes from the Fermi surface.", "A mean coefficient is over the directions, and at one temperature unless a range is named. The bulk moduli are Reuss's bound. Those at 0 and 300 K are the static lattice's at those temperatures' volumes, so they have only the softening that comes from swelling. The modes are grouped by frequency, and their Grüneisen parameters are weighted by heat capacity. Those, the thermal pressures and any compliances are at the volume of 0 K with zero-point motion, and the mean coefficient is the thermal pressure over three times the modulus there."], "caution": "Some of these results are doubtful; see the notes after them.", "values": {"mean_linear_expansion_at_300_K_1e-6_per_K": 17.0, "mean_linear_expansion_by_temperature_1e-6_per_K": {"100 K": 8.6, "200 K": 15.0, "300 K": 17.0, "400 K": 17.9, "500 K": 18.3, "700 K": 18.8, "1000 K": 19.1, "1300 K": null}, "mean_linear_expansion_from_300_to_1000_K_1e-6_per_K": 18.5, "fully_quasi_harmonic_expansion_at_300_K_1e-6_per_K": 18.6, "electrons_part_of_expansion_1e-6_per_K": 0.2, "mean_gruneisen_parameter_at_300_K": 1.94, "mean_frequency_by_third_of_the_modes_cm-1": {"lowest": 157, "middle": 226, "highest": 302}, "gruneisen_parameter_by_third_of_the_modes": {"lowest": 1.9, "middle": 2.0, "highest": 1.9}, "part_of_mean_expansion_by_third_of_the_modes_1e-6_per_K": {"lowest": 5.9, "middle": 5.8, "highest": 5.1}, "thermal_pressure_at_300_K_MPa_per_K": 4.6, "zero_point_swelling_percent_of_volume": 0.91, "volume_at_300_K_Å3_per_atom": 16.21, "density_at_300_K_g_per_cm3": 2.76, "static_bulk_modulus_GPa": 92, "bulk_modulus_at_0_K_GPa": 89, "bulk_modulus_at_300_K_GPa": 86, "heat_capacity_at_constant_pressure_at_300_K_J_per_K_mol_atoms": 23.4, "specific_heat_at_300_K_J_per_g_K": 0.867, "electrons_part_of_heat_capacity_J_per_K_mol_atoms": 0.3}, "measured": ["The measured bulk modulus is 75.9 GPa, from the elastic constants (assessed by Ledbetter, International Journal of Thermophysics, 1991).", "The measured heat capacity is 24.4 J/(K·mol of atoms), at 298.15 K (quoted by the CRC Handbook of Chemistry and Physics, 2000).", "The measured linear thermal expansion is 23 × 10⁻⁶/K, at 293 K, from a compilation of the literature (assessed by Corruccini and Gniewek, NBS Monograph 29, 1961).", "The measured Grüneisen parameter is 2.2, from expansion, compressibility and heat capacity (assessed by Murali et al., arXiv:1504.03537, 2015).", "Measured: Grüneisen parameter 2.17 (293 K, from expansion).", "Measured: bulk modulus 72 GPa (approximate value).", "Measured: bulk modulus 75 GPa (293 K).", "Measured: bulk modulus 75 GPa (adiabatic).", "Measured: density 2.7 g/cm³ (fcc).", "Measured: density 2702 kg/m³ (300 K).", "Measured: density 2.7 g/cm³ (cubic, 293 K).", "Measured: heat capacity 5.82 cal/(mol K) (face-centered cubic).", "Measured: heat capacity 24.7 J/(mol K) (fcc, 273 to 373 K).", "Measured: heat capacity 24.2 J/(mol K), or 24.2 J/(K·mol of atoms) (293 K).", "Measured: linear thermal expansion coefficient 23.8 10⁻⁶/K (fcc, 273 to 373 K).", "Measured: linear thermal expansion coefficient 23.9 10⁻⁶/K (face-centered cubic).", "Measured: linear thermal expansion coefficient 23.6 10⁻⁶/K (wrought).", "Measured: volume 16.41 Å³/atom (diffraction).", "Measured: volume 16.60 Å³/atom (diffraction)."], "structure": {"cell": {"a": 3.993}, "sites": [["Al", "4a", 0, 0, 0]], "relaxed_in": "r²SCAN", "starting_structure": "a measured one from the Crystallography Open Database"}, "ground_state": {"method": "r²SCAN", "program": "dft", "energy_above_hull_meV_per_atom": 0, "magnetic_order": "none"}, "notes_on_the_results": {"notes": ["The wavevectors were chosen by the learned potentials PET-OMAD and PET-MAD, which give 20.6 and 16.6 × 10⁻⁶/K for the mean coefficient, on structures that the potentials relaxed and DFT didn't. In our tests such a set typically missed a denser one's mean coefficient by 1%, and one time in ten by 4%.", "By 1300 K its mean length has changed by over 1.7%, beyond which this first-order theory isn't trusted. At face value, and if the crystal stays solid, its mean coefficient is 19.4 × 10⁻⁶/K at 1300 K, which isn't counted as a result.", "No mode at these wavevectors has a negative Grüneisen parameter.", "In DFT the crystal passes our test of stability at the wavevectors that give these numbers, near the volume that zero-point motion gives it. It is stable throughout the zone in the learned potentials PET-OMAD, PET-MAD and PET-OMat, on structures that the potentials relaxed and DFT didn't.", "A separate calculation of its harmonic spectrum, by frozen waves, found no imaginary mode at its own wavevectors.", "The remaining notes are on the crystal's structure and ground state.", "Learned potentials relaxed some other structures of this formula and put them higher, and DFT didn't calculate them, so one may still be lower."]}, "run_times": {"this_property": ["The learned potential PET-OMAD, relaxation, and quasi-harmonic phonons in supercells (1-atom unit cell): 23 s on 4 vCPUs (AMD EPYC).", "The learned potential PET-MAD, relaxation, and quasi-harmonic phonons in supercells (1-atom unit cell): 35 s on 4 vCPUs (AMD EPYC).", "The learned potential PET-OMat, relaxation, and quasi-harmonic phonons in supercells (1-atom unit cell): 25 s on 4 vCPUs (AMD EPYC).", "r²SCAN single point, 18 runs: from 2 s (1 atom, 24×24×24 k-mesh) to 24 s (6 atoms, 288 k-points) on 4 vCPUs, summing to 3.0 min.", "Together these used 18 vCPU-minutes."]}}